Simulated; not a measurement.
{"formula": "Rb2Cu2ScS4", "space_group": "C2/m", "property": "plasma frequency and Fermi velocity", "method": {"name": "r²SCAN", "program": "The DFT code and BoltzTraP2 26.3.1", "known_error": "In our tests on 28 metals, its plasma frequencies missed the measured ones by 13% in the median and were mostly too high, most of all in the magnets Fe and FeSn, at 1.7 and 2.6 times the measured."}, "notes": ["BoltzTraP2 interpolated the bands from 770 irreducible k-points. The sums over the Fermi surface are at 300 K, without spin–orbit coupling. The plasma frequency is Drude's, unscreened. All electrons are taken to have one mean free path λ, which isn't calculated. Correlations that make electrons heavier are left out."], "caution": "Some of these results are doubtful; see the notes after them.", "values": {"plasma_frequency_eV": 1.7, "rms_fermi_velocity_1e5_m_per_s": 2.77, "resistivity_times_mean_free_path_1e-16_ohm_m2": 48.6, "lowest_plasma_frequency_eV": 0.2, "highest_plasma_frequency_eV": 2.39, "resistivity_times_mean_free_path_along_best_axis_1e-16_ohm_m2": 26.5, "resistivity_times_mean_free_path_along_worst_axis_1e-16_ohm_m2": null}, "structure": {"cell": {"a": 14.191, "b": 3.779, "c": 7.748, "beta": 107.87}, "sites": [["Rb", "4i", 0.1316, 0, 0.5524], ["Cu", "4i", 0.3184, 0, 0.0138], ["Sc", "2a", 0, 0, 0], ["S", "4i", 0.1961, 0, 0.1638], ["S", "4i", 0.4785, 0, 0.2149]], "relaxed_in": "r²SCAN", "starting_structure": "a calculated one from the Alexandria database"}, "ground_state": {"method": "r²SCAN", "program": "dft", "energy_above_hull_meV_per_atom": 4, "magnetic_order": "none"}, "notes_on_the_results": {"notes": ["The plasma frequency is 2.39 eV along b, 1.70 along a and 0.20 normal to the ab plane, with a root mean square of 1.70. On their own k-mesh, these sums have 0.32 states per eV and atom at the Fermi level.", "The resistivity times λ is 26.5 × 10⁻¹⁶ Ω m² along b, 42.2 along a and 3200 normal to the ab plane, with a harmonic mean of 48.6. A product of over 999 isn't given as a value, since it is only rough, and the k-mesh's noise can make it far too low.", "A plasma frequency under 0.2 eV may be mostly the k-mesh's noise."]}, "run_times": {"this_property": ["r²SCAN single point with band energies, 5 runs (9 atoms, 225 k-points): from 6 s (bands at 121 k-points) to 20 s (bands at 320 k-points) on 16 vCPUs, summing to 73 s.", "BoltzTraP2, band interpolation and Boltzmann transport, 3 runs (9 atoms, 4 bands): from 2 s (121 irreducible k-points) to 4 s (770 irreducible k-points) on 4 vCPUs (AMD EPYC), summing to 9 s.", "Together these used 20 vCPU-minutes."]}}